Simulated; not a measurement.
{"formula": "RbLiSnSe2", "space_group": "C2/m", "property": "spin–orbit splittings at the band edges", "method": {"name": "r²SCAN with spin–orbit coupling", "program": "dft", "known_error": "In our tests on 11 semiconductors with no atom heavier than tellurium, r²SCAN's split-off energies were typically 5% under the measured ones (in Carrier and Wei, arXiv:cond-mat/0403409), while its gaps are usually too narrow, and its spin splittings have had only one test against measurement (Sakano et al., arXiv:1205.3005)."}, "notes": ["The bands, and so the gap, were made self-consistent with spin–orbit coupling, with no atom moved.", "The crystal has an inversion, which with time reversal keeps every level twofold, so no band's spins are split.", "Coordinates of k are in the reciprocal axes of the conventional cell.", "The remaining notes are on the crystal's structure and ground state.", "The gap in r²SCAN+rVV10 is typically 20 to 30% too narrow, by our tests."], "caution": "The crystal's structure or ground state is in some doubt; see the notes after the results.", "values": {"r²SCAN_gap_without_the_coupling_eV": 1.49, "r²SCAN_gap_with_the_coupling_eV": 1.46, "valence_top_at": "Γ", "conduction_bottom_at": "near k = (1, 0, −0.08)", "valence_spin_splitting_meV": 0, "valence_spin_splitting_coefficient_α_eV_Å": 0, "conduction_spin_splitting_meV": 0, "conduction_spin_splitting_coefficient_α_eV_Å": 0}, "structure": {"cell": {"a": 14.661, "b": 4.097, "c": 10.336, "beta": 111.5}, "sites": [["Rb", "4i", 0.107, 0, 0.211], ["Li", "4i", 0.203, 0, 0.9001], ["Sn", "4i", 0.4336, 0, 0.3395], ["Se", "4i", 0.1807, 0, 0.6355], ["Se", "4i", 0.383, 0, 1.0603]], "relaxed_in": "r²SCAN+rVV10", "starting_structure": "a calculated one from the Alexandria database"}, "ground_state": {"method": "r²SCAN+rVV10", "program": "dft", "energy_above_hull_meV_per_atom": 26, "magnetic_order": "none"}, "notes_on_the_results": {"notes": ["Without the coupling, neither edge is a threefold level that lies clear of the other bands, so no split-off energy is given.", "The remaining notes are on the crystal's structure and ground state.", "The crystal's relaxation moved far from the starting structure.", "The crystal's strongest bonds, judged by their lengths, formed layers before its relaxation, and now form a three-dimensional network."]}, "run_times": {"this_property": ["r²SCAN single point, 2 runs (10 atoms): 12 s (36 k-points) and 26 s (144 k-points) on 4 vCPUs (Intel Xeon).", "r²SCAN single point with band energies (10 atoms, 36 k-points, bands at 82 k-points): 10 s on 16 vCPUs (Intel Xeon).", "r²SCAN single point with band energies, 2 runs (10 atoms, 36 k-points): 8 s (bands at 20 k-points) and 17 s (bands at 30 k-points) on 4 vCPUs (AMD EPYC).", "r²SCAN+SOC single point with band energies (10 atoms, 36 k-points, with a search for the band edges over many further k-points): 18 s on 16 vCPUs (Intel Xeon).", "Together these used 12 vCPU-minutes."]}}